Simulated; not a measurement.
{"formula": "LaNiGeSi2", "space_group": "I4mm", "property": "relaxed structure and formation energy", "method": {"name": "r²SCAN", "program": "dft", "known_error": "On alloys and other crystals with few anions or none in our tests, it missed measured formation enthalpies by 0.05 eV per atom and volumes by 1.5% on average. Its competing phases and elements may have used any of our builds. Put on one zero, their energies agreed within 0.13 meV per atom in nine of ten, but about one magnetic run in fifty ended in another state."}, "notes": ["A learned potential took the relaxation's first steps, and DFT finished it. No distortion of lower symmetry was looked for, except any that an order of spins or orbitals brings, so the crystal may be unstable against one.", "The hull is built from a list of measured and predicted phases of these elements, in the same method. Most of those were relaxed by a learned potential and then loosely by DFT, which in a few left the potential's cell as it was.", "In our tests the cohesive energies of 22 transition metals missed by 0.4 eV per atom on average, and a compound carries its elements' errors in proportion.", "The states at the Fermi level are averaged over about 0.1 eV.", "Our list of phases has no other structure of this formula, so none was compared."], "structure": {"cell": {"a": 4.274, "c": 9.624}, "sites": [["La", "2a", 0, 0, 0], ["Ni", "2a", 0, 0, 0.3371], ["Ge", "2a", 0, 0, 0.5878], ["Si", "4b", 0, 0.5, 0.244]], "relaxed_in": "r²SCAN", "before_relaxation": {"source": "a calculated one from the Open Quantum Materials Database", "space_group": "I4mm", "cell": {"a": 4.292, "c": 9.617}, "sites": [["La", "2a", 0, 0, 0], ["Ni", "2a", 0, 0, 0.3387], ["Ge", "2a", 0, 0, 0.5888], ["Si", "4b", 0, 0.5, 0.245]]}}, "values": {"formation_energy_eV_per_atom": -0.641, "energy_above_hull_meV_per_atom": 41, "cohesive_energy_eV_per_atom": 5.0, "band_gap_eV": 0.0, "states_at_fermi_level_per_eV_per_atom": 0.21, "unenhanced_sommerfeld_coefficient_mJ_per_K2_per_mol_of_atoms": 0.49, "density_g_per_cm3": 6.16, "volume_Å3_per_atom": 17.58, "magnetic_order": "none", "dimensions_of_bonding": 3, "is_polar": true, "nearest_neighbours_Å": {"Ni–Si": 2.32, "Ni–Ge": 2.41, "La–Ge": 3.14}, "neighbours": {"La": "4 Ge at 3.14 Å, 8 Si (4 at 3.18 and 4 at 3.26 Å) and 5 Ni (1 at 3.24 and 4 at 3.40 Å)", "Ni": "4 Si at 2.32 Å, 1 Ge at 2.41 Å and 5 La (1 at 3.24 and 4 at 3.40 Å)", "Ge": "1 Ni at 2.41 Å, 4 Si at 2.61 Å and 4 La at 3.14 Å", "Si": "2 Ni at 2.32 Å (134° apart), 2 Ge at 2.61 Å, 4 Si at 3.02 Å and 4 La (2 at 3.18 and 2 at 3.26 Å)"}, "lowest_mixture_of_other_formulas": [{"formula": "LaNiGeSi", "space_group": "Cmcm", "share_of_atoms": 0.8, "formation_energy_eV_per_atom": -0.853, "structure_is_by_analogy": true}, {"formula": "Si", "share_of_atoms": 0.2}], "energy_above_that_mixture_meV_per_atom": 41}, "notes_on_the_results": {"notes": ["The formation energy is relative to double hcp La, ferromagnetic fcc Ni, diamond Ge and diamond Si.", "No lower state came from starting with parallel spins."]}, "run_times": {"relaxation_and_ground_state": ["The learned potential PET-OMat, first guess at the structure, which DFT may not use (5 atoms): 10 s on 4 vCPUs (AMD EPYC).", "r²SCAN single point, 5 runs (5 atoms): from 8 s (400 k-points, light settings) to 13 s (972 k-points) on 4 vCPUs (AMD EPYC), summing to 51 s.", "r²SCAN relaxation (5 atoms, 432 k-points, 5 steps): 15 s on 4 vCPUs (AMD EPYC).", "r²SCAN single point with band energies (5 atoms, 512 k-points, bands at 210 k-points): 20 s on 4 vCPUs (AMD EPYC).", "Together these used 6.4 vCPU-minutes."]}}